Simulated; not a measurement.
{"formula": "SrSc2S4", "space_group": "Pnma", "property": "point defect", "of": {"defect": "Sr on Sc's site", "site": ["Sc", "4c", 0.0598, 0.25, 0.3903]}, "method": {"name": "HSE06 supercell at one k-point, with the atoms held where r²SCAN left them after a search in PBEsol, and corrected for its size", "program": "VASP 6.6.1, with our DFT code for the band gap and the permittivities, and pydefect 0.10.1 for the correction", "known_error": "This sort of defect wasn't checked systematically, but donors' levels deeper than 0.1 eV were 0.3 eV from measured ones on average, and anion vacancies' 0.5 eV; it binds localised holes less deeply than our study in r²SCAN, by up to 2 eV in the widest gaps."}, "notes": ["Only the nearest neighbours are listed, so longer bonds may be left out.", "The remaining notes are on the crystal's structure and ground state.", "The gap in r²SCAN is typically 20 to 30% too narrow, by our tests."], "caution": "Some of these results are doubtful; see the notes after them.", "structure": {"cell": {"a": 11.692, "b": 3.793, "c": 13.707}, "sites": [["Sr", "4c", 0.2392, 0.25, 0.1661], ["Sc", "4c", 0.0598, 0.25, 0.3903], ["Sc", "4c", 0.0811, 0.25, 0.9014], ["S", "4c", 0.0863, 0.25, 0.5747], ["S", "4c", 0.2964, 0.25, 0.8398], ["S", "4c", 0.3777, 0.25, 0.5269], ["S", "4c", 0.4721, 0.25, 0.2844]], "relaxed_in": "r²SCAN", "starting_structure": "a measured one from the Crystallography Open Database"}, "values": {"host_band_gap_eV": 2.33, "stable_charges": [0, -1], "further_charges_may_be_stable": true, "transition_levels": [{"charges": "0/-1", "above_valence_band_eV": null, "below_conduction_band_eV": null}]}, "ground_state": {"method": "r²SCAN", "program": "our DFT code", "energy_above_hull_meV_per_atom": 0, "magnetic_order": "none"}, "notes_on_the_results": {"notes": ["Charges from +1 to −1 were calculated, in a supercell of 84 atoms whose images lie 11.4 Å apart. There, at one mean-value k-point, away from Γ, VASP relaxed ten defect structures with PBEsol, and then, with r²SCAN, the best at each charge that the defect held. A relaxation stops, often at its first step in the second functional, once it is predicted to gain under 4 meV more in the first or 8 meV in the second, and that gain is counted. One that runs out of steps may have up to 50 meV left. The size correction (after Kumagai and Oba) uses a static permittivity of 15.1 to 18.8 by axis. Of two sites it is on the one that is lowest at a charge of −1, by 0.19 eV in PBEsol. Its other charges were started only there, and on another site its levels may differ.", "VASP then ran HSE06 on two of the defect's structures and on the perfect cell, with the atoms held. Those are the states that were stable in r²SCAN or might become so, and the hybrid hasn't tested any other charge. The valence-band top is the perfect cell's highest level, moved by r²SCAN's step from its k-point to the true top, and the gap of 2.3 eV is HSE06's by our DFT code.", "A carrier is widely spread in the hybrid. In so small a cell its exchange with itself and the size correction then make its level too deep, so that isn't settled. In our tests such acceptors came out 0.15 to 0.35 eV deeper than measured.", "As the Fermi level rises through the gap, the defect's charge goes from 0 to −1. (0/−1) isn't settled, and came out 0.12 eV above the valence-band top and 2.22 eV below the conduction-band bottom. No positive state was found to be stable in the gap (but no starting structure put a second hole into the first one's distortion).", "Counting from the valence-band top, the study from r²SCAN's energies, in the same gap, has (0/−1) at 0.29 eV. That study's energy at a charge of 0 isn't plain r²SCAN's, whose self-interaction tends to spread a carrier. The trapped hole's energy is taken from its orbital, as calculated in the same structure without that carrier.", "At a charge of −1, it has 6 S at 2.76 to 2.90 Å, where Sc had 6 S at 2.55 to 2.63 Å, and lies 0.3 Å off the site. At a charge of 0, with one unpaired electron and 62% of the atoms' spin on two S, it has 6 S at 2.81 to 2.95 Å, where Sc had 6 S at 2.55 to 2.63 Å, and lies 0.3 Å off the site.", "At a charge of 0 a carrier has a wide orbital, which in so small a cell gains up to 0.07 eV too much by exchange with itself, so it may be bound that much less."]}, "run_times": {"this_property": ["Our DFT code, r²SCAN single point (28 atoms, 20 k-points): 49 s on 4 vCPUs (Intel Xeon Platinum 8259CL).", "Our DFT code, HSE06 single point with band energies (28 atoms, 24 k-points, bands at 2 k-points): 4.1 min on 32 vCPUs (AMD EPYC).", "Our DFT code, r²SCAN single point with band energies (28 atoms, 48 k-points, bands at 4 k-points): 11 s on 16 vCPUs (AMD EPYC).", "Our DFT code, r²SCAN DFPT Γ-point phonons, permittivity and Born charges with their ground state (28 atoms, 24 k-points, further k-points of its own for the field's response): 2.6 min on 16 vCPUs (AMD EPYC).", "pydefect, finite-size charge corrections, 18 runs: 2 to 5 s each on 4 vCPUs (AMD EPYC), summing to 50 s.", "Its runs, timed or not, include those on the perfect crystal, and the semilocal search for the defect's structures."]}}